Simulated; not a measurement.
{"formula": "Rb2TlPaF8", "space_group": "I-4m2", "property": "spin–orbit splittings at the band edges", "method": {"name": "r²SCAN with spin–orbit coupling", "program": "dft", "known_error": "In our tests on 11 semiconductors with no atom heavier than tellurium, r²SCAN's split-off energies were typically 5% under the measured ones (in Carrier and Wei, arXiv:cond-mat/0403409), while its gaps are usually too narrow, and its spin splittings have had only one test against measurement (Sakano et al., arXiv:1205.3005)."}, "notes": ["The bands, and so the gap, were made self-consistent with spin–orbit coupling, with no atom moved.", "Coordinates of k are in the reciprocal axes of the conventional cell.", "The remaining notes are on the crystal's structure and ground state.", "Few compounds of Pa have been made, so a missing competing phase is likelier than usual.", "Where empty 5f levels set the gap, that in r²SCAN can be far narrower than a hybrid functional's, and we haven't tested it against measurement.", "With spin–orbit coupling a gap in r²SCAN is usually too narrow, so it needn't be nearer the real one than the gap without."], "values": {"r²SCAN_gap_without_the_coupling_eV": 3.82, "r²SCAN_gap_with_the_coupling_eV": 3.57, "valence_top_at": "zone-boundary point k = (0.5, 0.5, 0.5)", "conduction_bottom_at": "near k = (0.56, 0, 0)", "valence_spin_splitting_meV": 1, "conduction_spin_splitting_meV": 40}, "structure": {"cell": {"a": 6.173, "c": 12.199}, "sites": [["Rb", "2a", 0, 0, 0], ["Rb", "2c", 0, 0.5, 0.25], ["Tl", "2b", 0, 0, 0.5], ["Pa", "2d", 0, 0.5, 0.75], ["F", "16j", 0.2073, 0.2927, 0.855]], "relaxed_in": "r²SCAN", "starting_structure": "a calculated one from the Alexandria database"}, "ground_state": {"method": "r²SCAN", "program": "dft", "energy_above_hull_meV_per_atom": 5, "magnetic_order": "none"}, "notes_on_the_results": {"notes": ["Without the coupling, neither edge is a threefold level that lies clear of the other bands, so no split-off energy is given.", "Spins at the valence edge: the band's two branches lie 1.1 meV apart. The edge is a valley away from the k-points at which time reversal makes them meet, so it has no linear coefficient. Of such points the band comes nearest to the edge at the zone-boundary point k = (0.5, 0.5, 0), 4.0 meV lower, near which its branches part by 2αk, with α of 0.05 eV Å along [1 −1 0] and next to nothing across it.", "Spins at the conduction edge: the band's two branches lie 40 meV apart. The edge is a valley away from the k-points at which time reversal makes them meet, so it has no linear coefficient."]}, "run_times": {"this_property": ["r²SCAN+SOC single point with band energies (12 atoms, 36 k-points, with a search for the band edges over many further k-points): 22 s on 16 vCPUs (AMD EPYC)."]}}